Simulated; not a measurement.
{"material": "amorphous Sc₀.₉B₀.₁O₁.₅ on GaSb", "family": "amorphous insulators on silicon, germanium and other cubic channels", "design": {"channel": "GaSb", "host": "Sc", "guest": "B", "share": 0.1, "nitrogen": 0}, "what": "one periodic stack of amorphous Sc₀.₉B₀.₁O₁.₅ and GaSb(001), with two interfaces", "formula": "Ga48Sc59B7O111Sb40", "method": "A stack is periodic, with two abrupt interfaces on GaSb(001), and has no native oxide, interlayer, hydrogen or fixed charge. Both of the channel's faces end in Ga. The insulator has just enough extra anions to take the electrons of the faces' cut bonds. The insulator was melted and quenched between the faces by the learned potential PET-MAD, with every mass set to 25 u, under restraints that keep the channel whole, its back bonds free of anions, the anions apart and the film unpolarised. Then r²SCAN relaxed it for up to about eight steps at one k-point, with the channel's inner planes held, and lined up the two sides by the potentials at their atoms. The insulator's edges are medians over 6 cells of the glass alone, which PET-MAD quenched and r²SCAN relaxed. They are from PBE0 with 1/ε∞ of exact exchange, in one snapshot of PET-MAD's zero-point and 300 K vibrations. The channel's edges are HSE06's at r²SCAN's lattice, with the valence edge raised as spin–orbit coupling raises r²SCAN's. The code is our DFT code, but for the channel's lattice and spin–orbit shift and the glass's ε∞, which are VASP's.", "check_against_measurements": {"summary": "This method failed its check, against internal photoemission from one group on 12 channels and photoemission from seven groups on silicon. Between channels, a change in the insulator's conduction edge over the channel's valence edge was 0.68 eV off (root mean square), where 0.5 was allowed and predicting no change gives 0.70. A change of insulator was 0.69 eV off for electrons, against 0.64, and 0.87 for holes, against 0.92. Without silica, both were about twice as far off as predicting no change. Against internal photoemission, the conduction edges of insulators other than silica lay 0.5 eV too low on silicon, on average, and 0.5 eV too high on germanium. Barriers for holes were 0.7 eV too high on average, and Al₂O₃'s and HfO₂'s on silicon 0.9 to 2.3 eV too high. Nine of the alloy channels weren't compared, SiGe among them. The channel's gap, which the barrier for electrons subtracts, is unchecked, as are the density, the permittivity and the bonds.", "properties": {}}, "caveats": ["The potential feels no long-range field, and it sets where the ions near the interface end up, and so the interface's dipole. Melting eight pairs again in r²SCAN moved their mean barriers by up to 0.7 eV, and the standard errors leave that out.", "A stack has a gap if r²SCAN gives it over 0.3 eV at its one k-point. The others are averaged in, and the mean is unsound if they are the majority.", "By our own rule, a cell is partly crystallised if its cations' strongest Bragg peak is over half a perfect crystal's. Glassy ones have 0.15 to 0.4 of it, and some lie between.", "The hybrid's gaps of these glasses can miss those of real films by about 2 eV either way. Silica's is 9.9 eV against a measured 8.9 (Afanas'ev and Stesmans, 2000)."], "this_stack": {"electron_barrier_ev": 2.053, "hole_barrier_ev": 3.48, "r2scan_gap_at_one_k_point_ev": 1.097}, "mean_of_all_stacks": {"electron_barrier_ev": 2.213, "hole_barrier_ev": 3.32, "percent_with_a_gap": 100.0}, "partly_crystallised": false, "strongest_bragg_peak_of_the_cations": 0.291, "mean_atom_of_the_channel_faces": {"bonds_to_insulator_anions": 2.0, "bonds_to_insulator_cations": 0.188, "bonds_along_the_face": 0.0, "share_with_under_four_bonds": 0.0}, "largest_force_left_ev_angstrom": 0.075, "quench_ps": 13.8, "structure_from_learned_potential": {"lattice_angstrom": [[12.272, 0.0, 0.0], [0.0, 12.272, 0.0], [0.0, 0.0, 33.532]], "sites_fractional": [["Ga", 0.0157, 0.0185, 0.4559], ["Ga", 0.2223, 0.2041, 0.4662], ["Ga", 0.9767, 0.475, 0.4591], ["Ga", 0.3078, 0.7958, 0.4601], ["Ga", 0.5146, 0.9709, 0.463], ["Ga", 0.7575, 0.2893, 0.4597], ["Ga", 0.5149, 0.5116, 0.4555], ["Ga", 0.711, 0.7069, 0.4589], ["Sb", 0.1274, 0.3631, 0.4183], ["Sb", 0.3828, 0.1168, 0.4194], ["Sb", 0.1361, 0.8773, 0.4142], ["Sb", 0.3744, 0.6292, 0.4136], ["Sb", 0.6223, 0.3771, 0.4086], ["Sb", 0.8653, 0.1311, 0.416], ["Sb", 0.6257, 0.86, 0.41], ["Sb", 0.8743, 0.6229, 0.4145], ["Ga", 0.9982, 0.2497, 0.3683], ["Ga", 0.2555, 0.0042, 0.368], ["Ga", 0.003, 0.7522, 0.3688], ["Ga", 0.2467, 0.497, 0.3692], ["Ga", 0.4929, 0.2443, 0.3678], ["Ga", 0.7498, 0.9979, 0.3676], ["Ga", 0.496, 0.7449, 0.3647], ["Ga", 0.7531, 0.5021, 0.3657], ["Sb", 0.125, 0.125, 0.3202], ["Sb", 0.375, 0.375, 0.3202], ["Sb", 0.125, 0.625, 0.3202], ["Sb", 0.375, 0.875, 0.3202], ["Sb", 0.625, 0.125, 0.3202], ["Sb", 0.875, 0.375, 0.3202], ["Sb", 0.625, 0.625, 0.3202], ["Sb", 0.875, 0.875, 0.3202], ["Ga", 0.0, 0.0, 0.2745], ["Ga", 0.25, 0.25, 0.2745], ["Ga", 0.0, 0.5, 0.2745], ["Ga", 0.25, 0.75, 0.2745], ["Ga", 0.5, 0.0, 0.2745], ["Ga", 0.75, 0.25, 0.2745], ["Ga", 0.5, 0.5, 0.2745], ["Ga", 0.75, 0.75, 0.2745], ["Sb", 0.125, 0.375, 0.2287], ["Sb", 0.375, 0.125, 0.2287], ["Sb", 0.125, 0.875, 0.2287], ["Sb", 0.375, 0.625, 0.2287], ["Sb", 0.625, 0.375, 0.2287], ["Sb", 0.875, 0.125, 0.2287], ["Sb", 0.625, 0.875, 0.2287], ["Sb", 0.875, 0.625, 0.2287], ["Ga", 0.0, 0.25, 0.183], ["Ga", 0.25, 0.0, 0.183], ["Ga", 0.0, 0.75, 0.183], ["Ga", 0.25, 0.5, 0.183], ["Ga", 0.5, 0.25, 0.183], ["Ga", 0.75, 0.0, 0.183], ["Ga", 0.5, 0.75, 0.183], ["Ga", 0.75, 0.5, 0.183], ["Sb", 0.125, 0.125, 0.1372], ["Sb", 0.375, 0.375, 0.1372], ["Sb", 0.125, 0.625, 0.1372], ["Sb", 0.375, 0.875, 0.1372], ["Sb", 0.625, 0.125, 0.1372], ["Sb", 0.875, 0.375, 0.1372], ["Sb", 0.625, 0.625, 0.1372], ["Sb", 0.875, 0.875, 0.1372], ["Ga", 0.9981, 0.0023, 0.089], ["Ga", 0.2493, 0.2516, 0.0908], ["Ga", 0.0035, 0.4966, 0.092], ["Ga", 0.2514, 0.7499, 0.0917], ["Ga", 0.5043, 0.9962, 0.0929], ["Ga", 0.7502, 0.2496, 0.0885], ["Ga", 0.504, 0.4961, 0.0901], ["Ga", 0.7506, 0.752, 0.0907], ["Sb", 0.1311, 0.3802, 0.044], ["Sb", 0.3798, 0.1205, 0.0481], ["Sb", 0.1297, 0.8768, 0.0453], ["Sb", 0.3805, 0.6276, 0.0472], ["Sb", 0.6214, 0.3695, 0.0413], ["Sb", 0.8806, 0.1321, 0.039], ["Sb", 0.6303, 0.8837, 0.0441], ["Sb", 0.8768, 0.6205, 0.0476], ["Ga", 0.9888, 0.2878, 0.9951], ["Ga", 0.2844, 0.9773, 0.0025], ["Ga", 0.0299, 0.7188, 0.0063], ["Ga", 0.2438, 0.5243, 0.9999], ["Ga", 0.5106, 0.2139, 0.9967], ["Ga", 0.7223, 0.0371, 0.9958], ["Ga", 0.485, 0.771, 0.0027], ["Ga", 0.7724, 0.4817, 0.0005], ["B", 0.2432, 0.4177, 0.6536], ["O", 0.4615, 0.3202, 0.819], ["O", 0.7529, 0.8621, 0.7129], ["O", 0.831, 0.3624, 0.7248], ["Sc", 0.3838, 0.8295, 0.9244], ["Sc", 0.677, 0.744, 0.8417], ["O", 0.0098, 0.3578, 0.8652], ["B", 0.9084, 0.5657, 0.7932], ["Sc", 0.9293, 0.3935, 0.9198], ["O", 0.9589, 0.9473, 0.5006], ["O", 0.1715, 0.4604, 0.8156], ["O", 0.8628, 0.728, 0.6002], ["Sc", 0.0497, 0.3314, 0.8024], ["O", 0.2793, 0.2781, 0.8929], ["Sc", 0.2556, 0.5346, 0.7571], ["O", 0.5124, 0.7326, 0.9494], ["B", 0.6514, 0.5835, 0.6654], ["O", 0.7609, 0.7817, 0.503], ["O", 0.6023, 0.1407, 0.8859], ["Sc", 0.9499, 0.4843, 0.7221], ["O", 0.2647, 0.3343, 0.6787], ["O", 0.5343, 0.0498, 0.7958], ["O", 0.6076, 0.8883, 0.8555], ["O", 0.3086, 0.6643, 0.7915], ["Sc", 0.5823, 0.6226, 0.752], ["Sc", 0.4088, 0.3324, 0.5392], ["O", 0.1373, 0.6257, 0.9831], ["B", 0.8236, 0.3454, 0.684], ["O", 0.6071, 0.2833, 0.743], ["Sc", 0.1029, 0.9763, 0.5355], ["Sc", 0.3969, 0.0758, 0.5737], ["O", 0.2672, 0.2769, 0.5129], ["Sc", 0.8302, 0.2088, 0.8551], ["O", 0.99, 0.0296, 0.7041], ["Sc", 0.6486, 0.9873, 0.6144], ["Sc", 0.2438, 0.5537, 0.5936], ["O", 0.1582, 0.4214, 0.627], ["O", 0.1609, 0.9276, 0.6443], ["Sc", 0.0037, 0.3496, 0.6138], ["B", 0.2428, 0.7528, 0.5401], ["Sc", 0.1011, 0.6706, 0.9262], ["Sc", 0.9771, 0.1333, 0.7561], ["O", 0.2244, 0.1168, 0.6826], ["O", 0.2617, 0.67, 0.7162], ["O", 0.9721, 0.5144, 0.514], ["O", 0.5067, 0.9479, 0.5776], ["Sc", 0.2189, 0.0688, 0.8169], ["O", 0.3739, 0.4885, 0.8623], ["O", 0.3261, 0.2439, 0.5936], ["O", 0.3417, 0.9261, 0.7949], ["O", 0.4366, 0.9369, 0.715], ["Sc", 0.2375, 0.2419, 0.7303], ["Sc", 0.6444, 0.153, 0.5316], ["Sc", 0.9188, 0.1592, 0.5729], ["Sc", 0.7363, 0.7197, 0.5575], ["O", 0.5708, 0.4922, 0.7893], ["O", 0.8628, 0.6017, 0.758], ["Sc", 0.3103, 0.6462, 0.8493], ["Sc", 0.8866, 0.8938, 0.5998], ["Sc", 0.4492, 0.937, 0.8413], ["Sc", 0.3978, 0.6303, 0.6868], ["O", 0.9322, 0.6164, 0.6816], ["O", 0.7908, 0.3014, 0.903], ["O", 0.8688, 0.3794, 0.4757], ["Sc", 0.3129, 0.9559, 0.6727], ["O", 0.5851, 0.4063, 0.5818], ["O", 0.4818, 0.4428, 0.5033], ["Sc", 0.6394, 0.649, 0.9242], ["O", 0.4808, 0.1831, 0.5381], ["O", 0.7419, 0.9493, 0.9507], ["O", 0.1907, 0.0618, 0.8805], ["Sc", 0.8764, 0.583, 0.6262], ["O", 0.3767, 0.4674, 0.5766], ["Sc", 0.8001, 0.0108, 0.6961], ["O", 0.1601, 0.6401, 0.8714], ["O", 0.1494, 0.6652, 0.6359], ["Sc", 0.8553, 0.8436, 0.9301], ["O", 0.0226, 0.1937, 0.6272], ["B", 0.9162, 0.0388, 0.8871], ["O", 0.251, 0.7219, 0.5024], ["Sc", 0.3402, 0.8007, 0.7521], ["O", 0.9582, 0.4644, 0.7881], ["Sc", 0.7873, 0.9512, 0.5109], ["Sc", 0.5436, 0.1785, 0.8299], ["O", 0.6981, 0.239, 0.8215], ["O", 0.306, 0.7092, 0.5716], ["O", 0.0324, 0.2715, 0.5568], ["O", 0.3597, 0.8045, 0.6428], ["O", 0.2307, 0.0629, 0.5599], ["O", 0.3869, 0.7836, 0.8667], ["O", 0.7526, 0.7549, 0.9006], ["Sc", 0.5854, 0.201, 0.6927], ["O", 0.3201, 0.5038, 0.651], ["O", 0.9172, 0.6172, 0.8283], ["O", 0.0002, 0.7805, 0.7246], ["O", 0.3156, 0.4729, 0.9573], ["O", 0.8072, 0.0402, 0.8774], ["Sc", 0.3591, 0.2048, 0.6529], ["O", 0.7411, 0.2846, 0.668], ["O", 0.9806, 0.7653, 0.9555], ["O", 0.4839, 0.7366, 0.7237], ["Sc", 0.758, 0.2576, 0.7663], ["O", 0.2084, 0.8149, 0.9243], ["O", 0.4489, 0.2379, 0.9466], ["Sc", 0.5346, 0.4692, 0.8477], ["O", 0.6374, 0.0404, 0.6816], ["Sc", 0.0787, 0.9174, 0.7359], ["Sc", 0.4788, 0.3812, 0.7599], ["Sc", 0.5833, 0.8685, 0.6978], ["Sc", 0.8396, 0.7217, 0.7186], ["O", 0.6328, 0.0195, 0.4945], ["O", 0.748, 0.5488, 0.547], ["O", 0.5158, 0.294, 0.6485], ["Sc", 0.3856, 0.3822, 0.9191], ["O", 0.8827, 0.3924, 0.9804], ["O", 0.2458, 0.0393, 0.9542], ["O", 0.0787, 0.2597, 0.7469], ["O", 0.5401, 0.5702, 0.6566], ["O", 0.7496, 0.8965, 0.5687], ["Sc", 0.584, 0.5355, 0.5403], ["O", 0.6013, 0.6142, 0.8672], ["Sc", 0.8345, 0.4139, 0.5355], ["O", 0.9662, 0.9509, 0.906], ["Sc", 0.1382, 0.9559, 0.9203], ["B", 0.0286, 0.5223, 0.5489], ["O", 0.7264, 0.5443, 0.6396], ["O", 0.2272, 0.8858, 0.7223], ["Sc", 0.3509, 0.1146, 0.9072], ["O", 0.1216, 0.0979, 0.487], ["O", 0.2864, 0.1363, 0.7707], ["Sc", 0.474, 0.4404, 0.624], ["O", 0.6387, 0.1519, 0.9741], ["O", 0.1333, 0.5452, 0.5527], ["O", 0.8087, 0.0981, 0.5358], ["O", 0.6495, 0.1451, 0.5942], ["O", 0.3063, 0.3691, 0.7653], ["Sc", 0.4192, 0.0542, 0.7554], ["O", 0.5927, 0.8419, 0.6405], ["O", 0.1648, 0.2312, 0.8281], ["O", 0.0375, 0.2799, 0.9422], ["O", 0.1067, 0.5275, 0.7253], ["Sc", 0.1118, 0.229, 0.8876], ["O", 0.6616, 0.7227, 0.7855], ["O", 0.4019, 0.8919, 0.4838], ["Sc", 0.636, 0.2635, 0.9213], ["Sc", 0.1032, 0.6689, 0.694], ["O", 0.9112, 0.2308, 0.8006], ["O", 0.3948, 0.0567, 0.634], ["O", 0.8129, 0.1237, 0.7398], ["O", 0.5504, 0.3879, 0.9003], ["O", 0.9734, 0.1311, 0.8789], ["O", 0.6144, 0.6056, 0.4811], ["O", 0.3771, 0.868, 0.9865], ["O", 0.1681, 0.8312, 0.554], ["O", 0.4556, 0.9704, 0.9082], ["O", 0.9085, 0.3985, 0.6634], ["O", 0.3862, 0.0974, 0.8496], ["O", 0.712, 0.5497, 0.9585], ["O", 0.4267, 0.5229, 0.7308], ["O", 0.7066, 0.2954, 0.5123], ["Sc", 0.293, 0.3482, 0.8288], ["Sc", 0.6817, 0.2964, 0.6104], ["Sc", 0.6435, 0.9882, 0.8999], ["O", 0.8168, 0.9903, 0.637], ["Sc", 0.086, 0.0698, 0.6554], ["Sc", 0.2115, 0.7982, 0.6143], ["O", 0.0749, 0.0196, 0.7834], ["O", 0.683, 0.632, 0.7012], ["O", 0.4288, 0.1818, 0.7114], ["O", 0.9609, 0.4955, 0.5825], ["Sc", 0.1888, 0.2196, 0.5603], ["O", 0.5766, 0.6855, 0.5681], ["Sc", 0.4821, 0.7999, 0.5978], ["O", 0.9989, 0.5424, 0.9108], ["O", 0.8348, 0.3075, 0.5867], ["O", 0.9985, 0.0044, 0.5805], ["Sc", 0.0462, 0.5319, 0.8526]]}, "structure_after_r2scan": {"lattice_angstrom": [[12.272, 0.0, 0.0], [0.0, 12.272, 0.0], [0.0, 0.0, 33.532]], "sites_fractional": [["Ga", 0.0166, 0.0274, 0.4563], ["Ga", 0.2248, 0.2068, 0.4616], ["Ga", 0.9726, 0.47, 0.4581], ["Ga", 0.3026, 0.7968, 0.4591], ["Ga", 0.5141, 0.9674, 0.4611], ["Ga", 0.7538, 0.2843, 0.4574], ["Ga", 0.5118, 0.5124, 0.4542], ["Ga", 0.7121, 0.7045, 0.4585], ["Sb", 0.1252, 0.3637, 0.4169], ["Sb", 0.3855, 0.1159, 0.418], ["Sb", 0.1346, 0.8829, 0.4148], ["Sb", 0.3715, 0.6305, 0.4134], ["Sb", 0.6201, 0.3786, 0.4077], ["Sb", 0.865, 0.1306, 0.4149], ["Sb", 0.6271, 0.8563, 0.4092], ["Sb", 0.875, 0.6216, 0.4147], ["Ga", 0.9974, 0.2495, 0.3674], ["Ga", 0.256, 0.004, 0.3674], ["Ga", 0.0035, 0.7533, 0.3691], ["Ga", 0.2468, 0.4977, 0.3687], ["Ga", 0.4934, 0.2451, 0.3669], ["Ga", 0.7492, 0.9962, 0.3673], ["Ga", 0.4948, 0.7434, 0.3643], ["Ga", 0.7533, 0.5026, 0.3655], ["Sb", 0.125, 0.125, 0.3202], ["Sb", 0.375, 0.375, 0.3202], ["Sb", 0.125, 0.625, 0.3202], ["Sb", 0.375, 0.875, 0.3202], ["Sb", 0.625, 0.125, 0.3202], ["Sb", 0.875, 0.375, 0.3202], ["Sb", 0.625, 0.625, 0.3202], ["Sb", 0.875, 0.875, 0.3202], ["Ga", 0.0, 0.0, 0.2745], ["Ga", 0.25, 0.25, 0.2745], ["Ga", 0.0, 0.5, 0.2745], ["Ga", 0.25, 0.75, 0.2745], ["Ga", 0.5, 0.0, 0.2745], ["Ga", 0.75, 0.25, 0.2745], ["Ga", 0.5, 0.5, 0.2745], ["Ga", 0.75, 0.75, 0.2745], ["Sb", 0.125, 0.375, 0.2287], ["Sb", 0.375, 0.125, 0.2287], ["Sb", 0.125, 0.875, 0.2287], ["Sb", 0.375, 0.625, 0.2287], ["Sb", 0.625, 0.375, 0.2287], ["Sb", 0.875, 0.125, 0.2287], ["Sb", 0.625, 0.875, 0.2287], ["Sb", 0.875, 0.625, 0.2287], ["Ga", 0.0, 0.25, 0.183], ["Ga", 0.25, 0.0, 0.183], ["Ga", 0.0, 0.75, 0.183], ["Ga", 0.25, 0.5, 0.183], ["Ga", 0.5, 0.25, 0.183], ["Ga", 0.75, 0.0, 0.183], ["Ga", 0.5, 0.75, 0.183], ["Ga", 0.75, 0.5, 0.183], ["Sb", 0.125, 0.125, 0.1372], ["Sb", 0.375, 0.375, 0.1372], ["Sb", 0.125, 0.625, 0.1372], ["Sb", 0.375, 0.875, 0.1372], ["Sb", 0.625, 0.125, 0.1372], ["Sb", 0.875, 0.375, 0.1372], ["Sb", 0.625, 0.625, 0.1372], ["Sb", 0.875, 0.875, 0.1372], ["Ga", 0.9952, 0.0044, 0.089], ["Ga", 0.2466, 0.2543, 0.0906], ["Ga", 0.0014, 0.4984, 0.0916], ["Ga", 0.2498, 0.7512, 0.0918], ["Ga", 0.5025, 0.9978, 0.0929], ["Ga", 0.7483, 0.2503, 0.0881], ["Ga", 0.5021, 0.497, 0.0899], ["Ga", 0.7495, 0.7531, 0.0907], ["Sb", 0.1275, 0.3819, 0.0427], ["Sb", 0.3755, 0.1213, 0.048], ["Sb", 0.125, 0.8771, 0.0452], ["Sb", 0.3767, 0.6282, 0.0465], ["Sb", 0.6172, 0.3686, 0.04], ["Sb", 0.8768, 0.1328, 0.0374], ["Sb", 0.6265, 0.884, 0.0438], ["Sb", 0.872, 0.6204, 0.0465], ["Ga", 0.9825, 0.2906, 0.9942], ["Ga", 0.2778, 0.9787, 0.003], ["Ga", 0.0228, 0.7225, 0.0054], ["Ga", 0.2376, 0.5281, 0.9991], ["Ga", 0.5036, 0.213, 0.9957], ["Ga", 0.7157, 0.0368, 0.9955], ["Ga", 0.4788, 0.7743, 0.0026], ["Ga", 0.7661, 0.4828, 0.9991], ["B", 0.2318, 0.4182, 0.6544], ["O", 0.4487, 0.3211, 0.8176], ["O", 0.7423, 0.8613, 0.7128], ["O", 0.819, 0.3614, 0.7224], ["Sc", 0.3762, 0.8343, 0.9248], ["Sc", 0.6568, 0.7499, 0.8428], ["O", 0.0051, 0.3635, 0.8645], ["B", 0.9028, 0.5653, 0.7916], ["Sc", 0.9201, 0.3963, 0.9188], ["O", 0.9583, 0.951, 0.4997], ["O", 0.1603, 0.4616, 0.813], ["O", 0.8578, 0.7195, 0.5999], ["Sc", 0.0352, 0.3306, 0.8024], ["O", 0.269, 0.2814, 0.8918], ["Sc", 0.2428, 0.5334, 0.7574], ["O", 0.5058, 0.7372, 0.9487], ["B", 0.6386, 0.5866, 0.6645], ["O", 0.7611, 0.7787, 0.5029], ["O", 0.6011, 0.1457, 0.8846], ["Sc", 0.9372, 0.4836, 0.7211], ["O", 0.2557, 0.3334, 0.6783], ["O", 0.5219, 0.0541, 0.7952], ["O", 0.5965, 0.8972, 0.8558], ["O", 0.301, 0.6646, 0.7913], ["Sc", 0.5704, 0.6228, 0.7521], ["Sc", 0.4077, 0.3317, 0.5385], ["O", 0.1311, 0.6301, 0.9826], ["B", 0.8094, 0.3469, 0.6817], ["O", 0.5945, 0.2835, 0.7399], ["Sc", 0.0961, 0.9695, 0.5361], ["Sc", 0.3927, 0.0722, 0.5726], ["O", 0.2719, 0.279, 0.5077], ["Sc", 0.8084, 0.204, 0.8548], ["O", 0.9787, 0.0238, 0.706], ["Sc", 0.6452, 0.9843, 0.6149], ["Sc", 0.2316, 0.5499, 0.5938], ["O", 0.1449, 0.4204, 0.6287], ["O", 0.1464, 0.924, 0.6439], ["Sc", 0.996, 0.3394, 0.6149], ["B", 0.234, 0.7469, 0.5395], ["Sc", 0.0952, 0.6733, 0.9261], ["Sc", 0.9641, 0.1314, 0.7573], ["O", 0.2071, 0.1178, 0.6796], ["O", 0.2493, 0.6705, 0.716], ["O", 0.9641, 0.5072, 0.5133], ["O", 0.5049, 0.9458, 0.5781], ["Sc", 0.206, 0.0716, 0.8174], ["O", 0.3641, 0.489, 0.8603], ["O", 0.3126, 0.2337, 0.5896], ["O", 0.3329, 0.9267, 0.7945], ["O", 0.4253, 0.9357, 0.7141], ["Sc", 0.2245, 0.2411, 0.7296], ["Sc", 0.6409, 0.1481, 0.5303], ["Sc", 0.9045, 0.1498, 0.5777], ["Sc", 0.7319, 0.7169, 0.5574], ["O", 0.5618, 0.4903, 0.7882], ["O", 0.8528, 0.604, 0.7574], ["Sc", 0.307, 0.65, 0.8494], ["Sc", 0.8828, 0.884, 0.6011], ["Sc", 0.4383, 0.9421, 0.8416], ["Sc", 0.3859, 0.629, 0.6872], ["O", 0.9207, 0.6155, 0.6805], ["O", 0.7809, 0.3037, 0.9014], ["O", 0.8649, 0.3738, 0.4737], ["Sc", 0.2997, 0.9555, 0.672], ["O", 0.5719, 0.4044, 0.5796], ["O", 0.4772, 0.4445, 0.5022], ["Sc", 0.6294, 0.6492, 0.924], ["O", 0.4786, 0.1803, 0.538], ["O", 0.7334, 0.9481, 0.9502], ["O", 0.1786, 0.0654, 0.8812], ["Sc", 0.8666, 0.5724, 0.6258], ["O", 0.3635, 0.4606, 0.5771], ["Sc", 0.7902, 0.0099, 0.6964], ["O", 0.1581, 0.6408, 0.8716], ["O", 0.1383, 0.664, 0.6353], ["Sc", 0.8463, 0.8449, 0.9287], ["O", 0.9763, 0.187, 0.6347], ["B", 0.9063, 0.0422, 0.8869], ["O", 0.2499, 0.7204, 0.5017], ["Sc", 0.3295, 0.8011, 0.7519], ["O", 0.9421, 0.4602, 0.7853], ["Sc", 0.7853, 0.9477, 0.5108], ["Sc", 0.5308, 0.1814, 0.8302], ["O", 0.6826, 0.2449, 0.8192], ["O", 0.2941, 0.7027, 0.5716], ["O", 0.0336, 0.2504, 0.5634], ["O", 0.3487, 0.8075, 0.6413], ["O", 0.232, 0.0496, 0.5553], ["O", 0.3821, 0.7882, 0.8665], ["O", 0.7414, 0.7555, 0.8992], ["Sc", 0.57, 0.199, 0.6903], ["O", 0.3084, 0.5039, 0.651], ["O", 0.9222, 0.6187, 0.8256], ["O", 0.9901, 0.7786, 0.7233], ["O", 0.306, 0.4815, 0.9547], ["O", 0.7973, 0.0379, 0.8768], ["Sc", 0.3425, 0.2023, 0.6503], ["O", 0.7266, 0.2875, 0.6655], ["O", 0.9742, 0.7701, 0.954], ["O", 0.4722, 0.7361, 0.7231], ["Sc", 0.7452, 0.2597, 0.7647], ["O", 0.2017, 0.8195, 0.923], ["O", 0.4391, 0.2388, 0.9456], ["Sc", 0.525, 0.4693, 0.8468], ["O", 0.6289, 0.0385, 0.6793], ["Sc", 0.0675, 0.9144, 0.7383], ["Sc", 0.468, 0.3803, 0.7591], ["Sc", 0.5734, 0.8666, 0.698], ["Sc", 0.8312, 0.7215, 0.7174], ["O", 0.6324, 0.0149, 0.4931], ["O", 0.7408, 0.5458, 0.5456], ["O", 0.5004, 0.2913, 0.6459], ["Sc", 0.3757, 0.3844, 0.9184], ["O", 0.8763, 0.3935, 0.9788], ["O", 0.2397, 0.041, 0.9542], ["O", 0.0659, 0.257, 0.7469], ["O", 0.5273, 0.5743, 0.6553], ["O", 0.7483, 0.8917, 0.569], ["Sc", 0.5776, 0.5373, 0.539], ["O", 0.584, 0.6169, 0.8673], ["Sc", 0.8251, 0.4097, 0.5335], ["O", 0.9577, 0.9566, 0.9065], ["Sc", 0.1282, 0.9586, 0.9219], ["B", 0.0198, 0.514, 0.5486], ["O", 0.7126, 0.5476, 0.6381], ["O", 0.2156, 0.8883, 0.7226], ["Sc", 0.3384, 0.1184, 0.9083], ["O", 0.1211, 0.109, 0.4872], ["O", 0.2725, 0.1342, 0.7696], ["Sc", 0.4642, 0.4406, 0.6232], ["O", 0.6289, 0.1469, 0.9716], ["O", 0.1247, 0.537, 0.5519], ["O", 0.8031, 0.0927, 0.5364], ["O", 0.6482, 0.1412, 0.5938], ["O", 0.2949, 0.368, 0.7642], ["Sc", 0.4062, 0.0528, 0.755], ["O", 0.5869, 0.8386, 0.6408], ["O", 0.1542, 0.2328, 0.8274], ["O", 0.0294, 0.2822, 0.9409], ["O", 0.0951, 0.5248, 0.7241], ["Sc", 0.1002, 0.2309, 0.8873], ["O", 0.6416, 0.7258, 0.7866], ["O", 0.3992, 0.8918, 0.4814], ["Sc", 0.6277, 0.2672, 0.9219], ["Sc", 0.0923, 0.6672, 0.6932], ["O", 0.8967, 0.2299, 0.801], ["O", 0.382, 0.0543, 0.633], ["O", 0.8014, 0.1251, 0.739], ["O", 0.5398, 0.3865, 0.8985], ["O", 0.9598, 0.1357, 0.8775], ["O", 0.611, 0.6067, 0.4796], ["O", 0.3712, 0.8712, 0.9859], ["O", 0.1553, 0.8224, 0.5529], ["O", 0.4467, 0.9772, 0.9082], ["O", 0.8918, 0.403, 0.6606], ["O", 0.3741, 0.1009, 0.8498], ["O", 0.7056, 0.5459, 0.9557], ["O", 0.4157, 0.5226, 0.7306], ["O", 0.7006, 0.2906, 0.5098], ["Sc", 0.2818, 0.3502, 0.8284], ["Sc", 0.6718, 0.2952, 0.608], ["Sc", 0.6305, 0.9924, 0.9019], ["O", 0.8128, 0.9828, 0.6376], ["Sc", 0.0662, 0.0652, 0.6558], ["Sc", 0.2013, 0.7967, 0.6137], ["O", 0.064, 0.0198, 0.785], ["O", 0.6707, 0.6329, 0.7006], ["O", 0.4145, 0.1769, 0.7091], ["O", 0.953, 0.4848, 0.5816], ["Sc", 0.1873, 0.2067, 0.5509], ["O", 0.571, 0.6861, 0.5672], ["Sc", 0.4777, 0.7983, 0.5987], ["O", 0.9926, 0.5457, 0.9103], ["O", 0.8243, 0.3047, 0.5836], ["O", 0.9935, 0.9985, 0.5823], ["Sc", 0.0442, 0.5338, 0.8529]]}, "definitions": "The barrier for holes is the channel's valence edge less the insulator's, and that for electrons is the insulator's conduction edge less the channel's. By our own rule, the glass's valence edge passes over one filled level for every 20 anions, which in oxides usually puts it 0.2 to 0.7 eV under the highest, and with nitrogen can put it further. Its conduction edge passes over up to as many empty levels that are spread over fewer than ten atoms.", "run_times": ["r²SCAN and HSE06 on the channel's crystal in our DFT code (8 atoms): 64 s on 16 vCPUs (AMD EPYC).", "melt, quench and vibrations of the glass with PET-MAD, 6 runs (105 atoms): 1,580 to 1,895 s each on 4 vCPUs (AMD EPYC).", "r²SCAN relaxation of the glass in our DFT code, 6 runs (105 atoms): 182 to 604 s each on 16 vCPUs (AMD EPYC, Intel Xeon).", "levels of the glass in our DFT code, once with HSE06 and twice with dielectric-dependent PBE0, 6 runs (105 atoms): 257 to 541 s each on 16 vCPUs (AMD EPYC, Intel Xeon).", "melt and quench of the insulator on the channel with PET-MAD, 10 runs (265 atoms): 1,085 to 3,326 s each on 16 vCPUs (AMD EPYC, Intel Xeon).", "r²SCAN relaxation of the stack in our DFT code, 10 runs (265 atoms): 311 to 919 s each on 16 vCPUs (AMD EPYC, Intel Xeon)."]}